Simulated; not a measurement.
{"formula": "MgBr2", "space_group": "P-3m1", "property": "Bader charges", "method": {"name": "r²SCAN+rVV10, with Bader's analysis of the density", "program": "our DFT code", "known_error": "In our tests on over 100 crystals, our DFT code's and VASP's mean charges of an element differed by 0.01 e in the median, and by about 0.3 e at most, in perchlorates, where our DFT code's match a calculation with all the electrons."}, "notes": ["A Bader charge is not an oxidation state: in a salt it's usually smaller, and in an alloy it also counts how the atoms share the space.", "Our own script averages the atoms' charges, and gives any maximum of the density on a bond between two like atoms of a non-metal or metalloid to those atoms.", "The remaining notes are on the crystal's structure and ground state.", "The gap of a halide in r²SCAN+rVV10 is typically 25 to 35% too narrow, by our tests."], "values": {"mean_charges_e": {"Mg": 1.71, "Br": -0.86}, "mean_basin_volumes_Å3": {"Mg": 5.8, "Br": 36.8}}, "structure": {"cell": {"a": 3.828, "c": 6.262}, "sites": [["Mg", "1a", 0, 0, 0], ["Br", "2d", "1/3", "2/3", 0.2395]], "relaxed_in": "r²SCAN+rVV10", "starting_structure": "a calculated one from the Materials Project"}, "ground_state": {"method": "r²SCAN+rVV10", "program": "our DFT code", "energy_above_hull_meV_per_atom": 0, "magnetic_order": "none"}, "run_times": {"this_property": ["Our DFT code, r²SCAN+rVV10 single point with Bader charges (3 atoms, 576 k-points): 5 s on 4 vCPUs (AMD EPYC)."]}}